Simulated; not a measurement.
{"formula": "NaPbCuS2", "space_group": "P2/c", "property": "spin–orbit splittings at the band edges", "method": {"name": "r²SCAN with spin–orbit coupling", "program": "dft", "known_error": "In our tests on 11 semiconductors with no atom heavier than tellurium, r²SCAN's split-off energies were typically 5% under the measured ones (in Carrier and Wei, arXiv:cond-mat/0403409), while its gaps are usually too narrow, and its spin splittings have had only one test against measurement (Sakano et al., arXiv:1205.3005)."}, "notes": ["The bands, and so the gap, were made self-consistent with spin–orbit coupling, with no atom moved.", "The crystal has an inversion, which with time reversal keeps every level twofold, so no band's spins are split.", "Coordinates of k are in the reciprocal axes of the conventional cell.", "The remaining notes are on the crystal's structure and ground state.", "r²SCAN puts Cu's and Ag's filled d levels too high, so such a compound's gap is typically 0.6 to 1.1 eV too narrow, and can close.", "With spin–orbit coupling a gap in r²SCAN is usually too narrow, so it needn't be nearer the real one than the gap without."], "values": {"r²SCAN_gap_without_the_coupling_eV": 1.3, "r²SCAN_gap_with_the_coupling_eV": 1.09, "valence_top_at": "zone-boundary point k = (0, 0.5, 0)", "conduction_bottom_at": "Γ", "valence_spin_splitting_meV": 0, "valence_spin_splitting_coefficient_α_eV_Å": 0, "conduction_spin_splitting_meV": 0, "conduction_spin_splitting_coefficient_α_eV_Å": 0}, "structure": {"cell": {"a": 6.794, "b": 4.814, "c": 7.547, "beta": 102.49}, "sites": [["Na", "2e", 0, 0.483, 0.25], ["Pb", "2f", 0.5, 0.836, 0.25], ["Cu", "2a", 0, 0, 0], ["S", "4g", 0.2631, 0.2488, 0.0447]], "relaxed_in": "r²SCAN", "starting_structure": "a calculated one from the Alexandria database"}, "ground_state": {"method": "r²SCAN", "program": "dft", "energy_above_hull_meV_per_atom": 64, "magnetic_order": "none"}, "notes_on_the_results": {"notes": ["Without the coupling, neither edge is a threefold level that lies clear of the other bands, so no split-off energy is given."]}, "run_times": {"this_property": ["r²SCAN+SOC single point with band energies (10 atoms, 36 k-points, with a search for the band edges over many further k-points): 10 s on 16 vCPUs (Intel Xeon)."]}}